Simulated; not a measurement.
{"formula": "BaIn2P2", "space_group": "P6_3/mmc", "property": "relaxed structure and formation energy", "method": {"name": "r²SCAN+rVV10", "program": "dft", "known_error": "On compounds with a large volume per atom in our tests, it missed measured formation enthalpies by 0.06 eV per atom and volumes by 1.7% on average. Its competing phases and elements may have used any of our builds. Put on one zero, their energies agreed within 0.13 meV per atom in nine of ten, but about one magnetic run in fifty ended in another state."}, "notes": ["A learned potential took the relaxation's first steps, and DFT finished it. No distortion of lower symmetry was looked for, except any that an order of spins or orbitals brings, so the crystal may be unstable against one.", "The hull is built from a list of measured and predicted phases of these elements, in the same method. Most of those were relaxed by a learned potential and then loosely by DFT, which in a few left the potential's cell as it was.", "The formation energy is relative to bcc Ba, fcc In and black P (measured enthalpies usually start from red P or else from white P, which lies higher)."], "caution": "Some of these results are doubtful; see the notes after them.", "structure": {"cell": {"a": 4.177, "c": 18.349}, "sites": [["Ba", "2a", 0, 0, 0], ["In", "4f", "1/3", "2/3", 0.1743], ["P", "4f", "1/3", "2/3", 0.6148]], "relaxed_in": "r²SCAN+rVV10", "before_relaxation": {"source": "a guess, made by putting other elements into another crystal's structure, and relaxing or resizing it with learned potentials", "space_group": "P6_3/mmc", "cell": {"a": 4.196, "c": 18.397}, "sites": [["Ba", "2a", 0, 0, 0], ["In", "4f", "1/3", "2/3", 0.1746], ["P", "4f", "1/3", "2/3", 0.6149]]}}, "values": {"formation_energy_eV_per_atom": -0.764, "energy_above_hull_meV_per_atom": 6, "cohesive_energy_eV_per_atom": 3.69, "band_gap_eV": 0.56, "gap_is_direct": true, "least_direct_gap_eV": 0.56, "density_g_per_cm3": 5.14, "volume_Å3_per_atom": 27.72, "magnetic_order": "none", "dimensions_of_bonding": 3, "is_polar": false, "nearest_neighbours_Å": {"In–P": 2.65, "Ba–P": 3.2}, "neighbours": {"Ba": "6 P at 3.20 Å [BaP₆ octahedron, angles 81 to 99°]", "In": "3 P at 2.65 Å and 1 In at 2.78 Å [InP₃, with angles of 104°]", "P": "3 In at 2.65 Å and 3 Ba at 3.20 Å"}, "lowest_mixture_of_other_formulas": [{"formula": "Ba2In5P5", "space_group": "Pnma", "share_of_atoms": 0.8, "formation_energy_eV_per_atom": -0.704, "structure_is_from": "the Materials Project"}, {"formula": "BaInP", "space_group": "Pnma", "share_of_atoms": 0.2, "formation_energy_eV_per_atom": -0.967, "structure_is_from": "Alexandria"}], "energy_above_that_mixture_meV_per_atom": -8}, "measured": ["Measured on BaIn2P2 (P21/m): volume 26.92 Å³/atom (90 K, diffraction)."], "notes_on_the_results": {"notes": ["With a gap as narrow as this crystal's, r²SCAN+rVV10 can put the wrong valley lowest, as it does in Ge.", "Through its 6 P, Ba shares edges with 6 Ba and 6 In, and corners with 6 In. Through its 3 P, In shares edges with 3 Ba, and corners with 3 Ba and 6 In (In–P–In 104°).", "The crystal lies 6 meV per atom above another structure of this formula, a measured one (COD 2017325) in space group P2_1/m. That structure has a formation energy of −0.771 eV per atom and 27.2 Å³ per atom, and is listed with 20 atoms in its primitive cell. On its own mesh of k-points, that structure's gap is 0.9 eV in r²SCAN+rVV10 (a full calculation, which looks between those k-points, may find it up to 1 eV narrower, or closed).", "The relaxed crystal is itself among the listed phases, one built by analogy with a form of SrIn₂P₂.", "No moments survive from a start with parallel spins.", "The band gap is direct, at Γ.", "At its size, the gap in r²SCAN+rVV10 is typically 20 to 40% too narrow, by our tests, and can be under half the real one."]}, "run_times": {"relaxation_and_ground_state": ["The learned potential PET-MAD, first guess at the structure, which DFT may not use (10 atoms): 11 s on 4 vCPUs (AMD EPYC).", "r²SCAN+rVV10 single point, 2 runs (10 atoms): 13 s (162 k-points) and 14 s (72 k-points, spin-polarised) on 4 vCPUs (AMD EPYC).", "r²SCAN+rVV10 relaxation (10 atoms, 98 k-points, 5 steps): 16 s on 4 vCPUs (AMD EPYC).", "r²SCAN+rVV10 single point with band energies (10 atoms, 128 k-points, bands at 66 k-points): 7 s on 16 vCPUs (AMD EPYC).", "r²SCAN+rVV10 single point with band energies (10 atoms, 128 k-points, bands at 18 k-points): 13 s on 4 vCPUs (AMD EPYC).", "Together these used 6.3 vCPU-minutes."]}}